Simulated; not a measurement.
{"material": "amorphous SiO₂/largely crystalline HfO₂ with an oxide layer of 50% Be and 50% Cs", "family": "dipole layers between amorphous silica and largely crystalline hafnia", "design": {"dopant": "Cs", "codopant": "Be", "share": 50}, "added_cations_1e14_per_cm2": {"Be": 3.63, "Cs": 3.63}, "method": "Learned potentials made this structure. NEP89 quenched the two films, and PET-MAD relaxed them, and then, with every mass set to 25 u, melted the middle of the stack at 5000 K, held it at 3200 K for 4.5 ps, cooled it to 1400 K in 9 ps and then to 100 K, and relaxed it. r²SCAN at 500 eV (PAW, Γ point, dipole correction) then relaxed it for up to 12 steps, towards 0.12 eV/Å. Atoms tagged 0 stayed where the potentials put them, and those tagged 2 moved as one body. The undoped stacks' and crystalline oxides' values were calculated beforehand in the DFT code, with the same PAW files. A threshold shift is the vacuum step of a blank, which is the same stack with a layer of HfO₂, less this stack's.", "check_against_measurements": "This method missed its check: for six elements, differences between mean shifts were 0.32 V off, where 0.25 was allowed and predicting no change gives 0.44. That supports a large change's direction, and not its size. The other quantities are unchecked. No measured shift was compared for Be. No measured shift was compared for Cs.", "limits": "There is no silicon channel, gate metal or fixed charge, and the layer was put at the interface by hand. The potentials have no explicit long-range electrostatics. PET-MAD's energies favour large dipoles more than r²SCAN's do, so it probably exaggerates differences between layers. The slab's free faces can set its gap. The melt's height is fixed by an assumed volume for each oxide, which the added thickness mostly repeats.", "note": "This is one small glass. Its step scatters from glass to glass by 0.6 to 1.2 V, depending on the layer, so only the mean of many is a prediction. A state's shares are as the DFT code divides it among the atoms, and another division would give other shares.", "zero_of_the_shifts": "The blank only adds HfO₂ to HfO₂, which should shift nothing, yet its vacuum step lies 0.26 ± 0.05 V from that of the stack with no layer, for an unknown cause. So the zero of these shifts is unsure by about that much, and those from the blank were mostly more negative than the measured ones.", "threshold_shift_of_all_cells_V": {"mean": -1.373, "standard_error": 0.101, "cells": 124, "mean_from_the_stack_with_no_layer": -1.105}, "r2SCAN": {"vacuum_step_hafnia_less_silica_eV": 0.754, "slab_gap_eV": 2.712, "highest_filled_state_shares": {"O": 0.95, "Si": 0.0, "Hf": 0.05, "Be": 0.0, "Cs": 0.0}, "lowest_empty_state_shares": {"O": 0.6, "Si": 0.39, "Hf": 0.0, "Be": 0.0, "Cs": 0.01}, "threshold_shift_V": -2.021, "largest_force_left_eV_per_angstrom": 0.082, "dopants": {"Be": {"effective_coordination_number": 2.93, "oxygen_bond_angstrom": 1.573, "share_of_its_oxygens_on_Si": 0.17, "share_of_its_oxygens_on_Hf": 0.83}, "Cs": {"effective_coordination_number": 7.91, "oxygen_bond_angstrom": 3.213, "share_of_its_oxygens_on_Si": 0.56, "share_of_its_oxygens_on_Hf": 0.56}}, "Si_O_Si_bridges": 45, "oxygens_on_one_Si": 6, "O_O_bonds": 0}, "structure_from_the_learned_potentials": {"cell_angstrom": [10.5, 10.5, 29.0], "elements": "O O Si O O O O O O Si Si O Si Si Si O O O Si O O O Si O O O Si Si O O Si O O O Si O Si O O Si O O O O O Si O Si O Si Si O O Si Si Si O O O O O Si O O O O Si Si O O O O Hf O O Hf Hf O O Hf O O O Hf O O O O O O O O O Hf O O O Hf Hf O O Hf O Hf O O Hf O Hf O Hf O O O Hf O Hf Hf O O O O O Hf Hf O Hf Hf Hf Hf O O O O O O Hf O O O O Hf O O O O O Be Cs O Cs O Be Be Cs Cs Be O", "tags": "01111011100000101111101111100001011011100010001001100011011011101101010121122121111122211211222211222111122221212111122222112112111111221122222211111111111111", "positions_angstrom": [[4.499, 5.243, 8.09], [10.009, 3.043, 9.773], [5.444, 4.458, 12.253], [6.829, 7.974, 11.938], [4.055, 9.344, 12.986], [5.368, 9.921, 7.92], [6.769, 5.398, 12.382], [0.648, 1.745, 11.805], [8.84, 6.582, 11.111], [0.792, 3.009, 8.74], [7.914, 2.068, 6.466], [8.447, 5.785, 8.6], [2.76, 0.124, 5.726], [0.438, 2.083, 5.956], [8.927, 7.129, 9.549], [2.792, 8.955, 5.312], [1.214, 10.208, 15.365], [10.408, 7.926, 9.275], [9.606, 6.592, 14.716], [7.758, 8.321, 9.518], [0.77, 10.34, 10.289], [0.823, 3.657, 5.571], [4.554, 10.209, 11.761], [6.228, 1.328, 9.875], [1.476, 7.988, 11.293], [6.144, 2.999, 12.08], [0.546, 4.924, 12.761], [3.788, 9.513, 8.113], [1.086, 4.467, 8.022], [6.609, 2.054, 5.461], [2.963, 7.455, 6.143], [5.68, 6.898, 9.715], [4.731, 3.863, 5.836], [3.202, 6.75, 12.757], [4.512, 5.788, 9.611], [4.02, 1.155, 5.307], [2.34, 6.599, 11.404], [3.253, 0.697, 11.339], [5.214, 9.345, 10.506], [8.201, 5.135, 7.142], [9.337, 1.757, 5.713], [6.716, 5.608, 6.573], [9.838, 3.882, 12.352], [8.079, 3.522, 7.17], [2.84, 0.066, 7.345], [6.01, 0.874, 8.336], [4.767, 4.698, 10.78], [5.057, 2.26, 5.994], [9.622, 5.495, 6.372], [9.81, 2.606, 11.341], [6.713, 1.685, 11.387], [3.342, 8.028, 7.62], [1.396, 0.926, 5.266], [5.08, 5.308, 6.561], [1.759, 1.103, 10.744], [7.73, 6.668, 12.345], [7.493, 1.018, 7.657], [1.973, 2.3, 9.658], [3.107, 6.482, 9.99], [1.676, 6.366, 6.16], [4.502, 4.503, 13.538], [6.357, 8.182, 10.388], [8.374, 1.77, 11.512], [4.261, 6.503, 5.763], [2.783, 9.284, 9.46], [8.208, 6.969, 13.873], [0.707, 5.04, 6.509], [1.243, 8.818, 9.915], [0.707, 1.94, 7.538], [1.382, 5.287, 11.428], [5.08, 1.998, 7.606], [5.909, 0.54, 12.264], [9.028, 4.602, 22.195], [2.935, 9.646, 17.712], [8.912, 1.703, 19.137], [3.777, 2.015, 23.301], [7.277, 2.016, 23.303], [9.635, 5.224, 15.622], [5.526, 5.964, 23.676], [1.513, 8.541, 16.294], [0.291, 8.95, 17.973], [5.431, 9.597, 20.113], [2.415, 7.168, 19.326], [0.458, 8.119, 19.776], [0.273, 8.738, 21.919], [9.029, 3.159, 23.725], [3.776, 8.737, 21.916], [4.907, 5.886, 16.018], [0.304, 2.213, 15.203], [3.78, 6.016, 21.717], [7.521, 6.328, 16.762], [3.48, 1.635, 18.697], [7.271, 8.736, 21.918], [9.021, 9.85, 22.203], [7.274, 6.017, 21.717], [9.022, 0.716, 23.675], [1.958, 3.987, 19.989], [8.83, 5.507, 18.068], [5.524, 9.854, 22.206], [7.281, 3.487, 21.909], [2.026, 3.157, 23.719], [10.49, 2.74, 19.556], [9.28, 0.43, 16.266], [5.84, 5.804, 17.744], [8.901, 4.216, 19.978], [0.277, 6.018, 21.716], [5.529, 4.604, 22.194], [5.525, 0.719, 23.682], [0.273, 7.261, 23.306], [0.228, 3.979, 17.875], [3.775, 7.262, 23.305], [1.968, 9.533, 20.145], [9.021, 8.405, 23.73], [5.289, 7.578, 18.562], [3.89, 3.237, 19.667], [7.754, 6.704, 19.221], [7.115, 8.539, 19.545], [0.275, 2.014, 23.299], [2.024, 5.962, 23.672], [3.779, 3.486, 21.907], [2.025, 0.715, 23.672], [0.273, 0.767, 21.716], [7.553, 9.631, 18.027], [9.367, 0.021, 18.16], [7.271, 7.261, 23.306], [1.796, 6.282, 16.539], [3.312, 5.61, 14.959], [2.024, 9.849, 22.2], [3.731, 8.759, 19.334], [1.95, 5.472, 18.367], [2.724, 3.993, 16.124], [5.744, 3.886, 20.13], [3.933, 4.836, 18.435], [9.142, 9.204, 20.059], [3.782, 0.767, 21.718], [2.024, 8.405, 23.728], [0.783, 3.921, 15.842], [0.059, 6.37, 18.844], [7.272, 0.767, 21.719], [0.277, 3.487, 21.905], [5.522, 8.408, 23.734], [2.028, 4.601, 22.194], [9.025, 5.964, 23.674], [5.527, 3.161, 23.72], [10.467, 6.306, 13.341], [3.009, 7.815, 14.979], [10.23, 7.863, 15.432], [3.373, 8.109, 13.532], [6.332, 8.785, 15.544], [1.536, 4.462, 13.943], [9.755, 9.683, 13.043], [0.854, 1.163, 18.548], [0.132, 0.77, 15.654], [2.339, 0.62, 18.411], [7.601, 2.815, 15.399], [3.437, 1.503, 14.763], [7.291, 3.825, 19.668], [7.199, 4.189, 18.121]]}, "structure_after_r2SCAN": {"cell_angstrom": [10.5, 10.5, 29.0], "elements": "O O Si O O O O O O Si Si O Si Si Si O O O Si O O O Si O O O Si Si O O Si O O O Si O Si O O Si O O O O O Si O Si O Si Si O O Si Si Si O O O O O Si O O O O Si Si O O O O Hf O O Hf Hf O O Hf O O O Hf O O O O O O O O O Hf O O O Hf Hf O O Hf O Hf O O Hf O Hf O Hf O O O Hf O Hf Hf O O O O O Hf Hf O Hf Hf Hf Hf O O O O O O Hf O O O O Hf O O O O O Be Cs O Cs O Be Be Cs Cs Be O", "tags": "01111011100000101111101111100001011011100010001001100011011011101101010121122121111122211211222211222111122221212111122222112112111111221122222211111111111111", "positions_angstrom": [[4.499, 5.243, 8.09], [9.986, 2.986, 9.733], [5.438, 4.37, 12.158], [6.868, 7.972, 11.929], [4.034, 9.237, 12.917], [5.368, 9.921, 7.92], [6.674, 5.415, 12.269], [0.64, 1.708, 11.771], [8.837, 6.554, 11.073], [0.792, 3.009, 8.74], [7.914, 2.068, 6.466], [8.447, 5.785, 8.6], [2.76, 0.124, 5.726], [0.438, 2.083, 5.956], [8.926, 7.13, 9.532], [2.792, 8.955, 5.312], [1.314, 9.922, 15.203], [10.396, 7.929, 9.236], [9.628, 6.391, 14.633], [7.742, 8.303, 9.489], [0.779, 10.335, 10.233], [0.823, 3.657, 5.571], [4.53, 10.167, 11.746], [6.217, 1.288, 9.867], [1.458, 7.943, 11.241], [6.269, 2.987, 11.977], [0.541, 4.822, 12.639], [3.788, 9.513, 8.113], [1.086, 4.467, 8.022], [6.609, 2.054, 5.461], [2.963, 7.455, 6.143], [5.676, 6.861, 9.758], [4.731, 3.863, 5.836], [3.205, 6.627, 12.625], [4.506, 5.76, 9.611], [4.02, 1.155, 5.307], [2.293, 6.533, 11.313], [3.251, 0.664, 11.308], [5.228, 9.331, 10.483], [8.201, 5.135, 7.142], [9.337, 1.757, 5.713], [6.716, 5.608, 6.573], [9.78, 3.821, 12.272], [8.079, 3.522, 7.17], [2.84, 0.066, 7.345], [6.01, 0.874, 8.336], [4.734, 4.595, 10.697], [5.057, 2.26, 5.994], [9.622, 5.495, 6.372], [9.79, 2.52, 11.298], [6.728, 1.606, 11.37], [3.342, 8.028, 7.62], [1.396, 0.926, 5.266], [5.08, 5.308, 6.561], [1.765, 1.092, 10.727], [7.714, 6.611, 12.289], [7.493, 1.018, 7.657], [1.979, 2.306, 9.649], [3.086, 6.447, 9.911], [1.676, 6.366, 6.16], [4.489, 4.322, 13.42], [6.36, 8.164, 10.389], [8.392, 1.631, 11.465], [4.261, 6.503, 5.763], [2.791, 9.269, 9.45], [8.234, 6.789, 13.804], [0.707, 5.04, 6.509], [1.239, 8.81, 9.889], [0.707, 1.94, 7.538], [1.324, 5.225, 11.28], [5.08, 1.998, 7.606], [5.875, 0.516, 12.262], [9.1, 4.206, 21.943], [3.018, 9.309, 17.518], [8.966, 1.331, 18.945], [3.848, 1.619, 23.048], [7.348, 1.62, 23.05], [9.698, 4.96, 15.435], [5.597, 5.568, 23.423], [1.588, 8.261, 16.169], [0.37, 8.65, 17.808], [5.515, 9.212, 19.871], [2.465, 6.797, 19.092], [0.535, 7.737, 19.559], [0.344, 8.343, 21.667], [9.101, 2.764, 23.472], [3.848, 8.342, 21.664], [4.947, 5.58, 15.891], [0.364, 1.889, 14.959], [3.852, 5.62, 21.465], [7.565, 5.937, 16.503], [3.546, 1.291, 18.449], [7.342, 8.341, 21.665], [9.092, 9.455, 21.95], [7.346, 5.622, 21.465], [9.093, 0.32, 23.423], [2.015, 3.614, 19.725], [8.911, 5.127, 17.796], [5.596, 9.458, 21.953], [7.352, 3.092, 21.657], [2.097, 2.761, 23.466], [10.553, 2.383, 19.325], [9.353, 0.138, 16.076], [5.936, 5.417, 17.606], [8.972, 3.848, 19.724], [0.348, 5.622, 21.463], [5.6, 4.208, 21.942], [5.597, 0.323, 23.429], [0.345, 6.865, 23.053], [0.253, 3.639, 17.62], [3.846, 6.866, 23.053], [2.042, 9.19, 19.895], [9.092, 8.01, 23.477], [5.336, 7.204, 18.358], [3.961, 2.881, 19.436], [7.713, 6.26, 18.941], [7.179, 8.128, 19.333], [0.346, 1.619, 23.047], [2.096, 5.566, 23.419], [3.85, 3.09, 21.655], [2.096, 0.32, 23.42], [0.344, 0.371, 21.464], [7.613, 9.22, 17.806], [9.396, -0.344, 17.955], [7.343, 6.866, 23.054], [1.84, 6.051, 16.334], [3.35, 5.409, 14.851], [2.096, 9.453, 21.948], [3.809, 8.371, 19.145], [2.013, 5.101, 18.106], [2.706, 3.761, 16.013], [5.84, 3.538, 19.833], [3.996, 4.484, 18.228], [9.193, 8.794, 19.824], [3.854, 0.371, 21.466], [2.096, 8.009, 23.476], [0.801, 3.6, 15.595], [0.098, 6.029, 18.587], [7.344, 0.372, 21.466], [0.348, 3.091, 21.653], [5.593, 8.013, 23.482], [2.1, 4.205, 21.942], [9.096, 5.568, 23.421], [5.599, 2.766, 23.468], [10.52, 6.206, 13.257], [3.146, 7.595, 14.883], [10.228, 7.64, 15.387], [3.416, 7.95, 13.44], [6.26, 8.425, 15.44], [1.55, 4.268, 13.753], [9.789, 9.526, 13.02], [0.931, 0.832, 18.323], [0.224, 0.475, 15.503], [2.394, 0.239, 18.275], [7.627, 2.584, 15.133], [3.695, 1.109, 15.233], [7.394, 3.418, 19.383], [7.312, 3.765, 17.834]]}, "run_times": ["melt and quench of 2 cells with the learned potential PET-MAD, 64 runs (158 atoms): 2,095 to 4,221 s each on 4 vCPUs (AMD EPYC, Intel Xeon).", "r²SCAN relaxation, 125 runs (158 atoms): 93 to 1,151 s each on 16 vCPUs (AMD EPYC, Intel Xeon).", "HSE06 single point, 4 runs (158 atoms): 336 to 896 s each on 16 vCPUs (AMD EPYC, Intel Xeon)."]}